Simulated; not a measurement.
{"formula": "CaCoF4", "space_group": "I4_1/a", "property": "altermagnetism and spin splitting", "method": {"name": "r²SCAN+U (U = 2.3 eV on Co)", "program": "dft", "known_error": "Its classing of a given order agreed with a second analysis for all 137 antiferromagnets in our tests, so it is as sure as the calculated order and structure."}, "notes": ["In the calculated order, spins are opposed in all of the Co–Co pairs at 3.78 Å and in none at 5.26 Å. The real crystal's pattern can be another.", "The remaining notes are on the crystal's structure and ground state.", "In our tests on five chlorides and bromides, the gap in r²SCAN with a U was up to 1.5 eV too narrow. We have tested no fluoride, whose gap may be several eV too narrow.", "r²SCAN+U can choose the wrong magnetic order, or give one to a crystal that really has none."], "structure": {"origin_choice": 2, "cell": {"a": 5.26, "c": 10.854}, "sites": [["Ca", "4a", 0, 0.25, 0.125], ["Co", "4b", 0, 0.25, 0.625], ["F", "16f", 0.1942, 0.001, 0.2787]], "relaxed_in": "r²SCAN+U (U = 2.3 eV on Co)", "starting_structure": "a calculated one from the Alexandria database"}, "values": {"is_altermagnet": false, "largest_spin_moment_within_a_sphere_μB": 2.6}, "ground_state": {"method": "r²SCAN+U", "program": "dft", "energy_above_hull_meV_per_atom": 25, "magnetic_order": "antiferromagnetic"}, "notes_on_the_results": {"notes": ["It isn't an altermagnet, since an inversion takes one spin's atoms to the other's, which makes the two spins' bands the same at every k-point. None of the orders that were searched is one."]}}